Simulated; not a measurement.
{"formula": "LaNi3Ga", "space_group": "Imma", "property": "Bader charges", "method": {"name": "r²SCAN, with Bader's analysis of the density", "program": "our DFT code", "known_error": "In our tests on over 100 crystals, our DFT code's and VASP's mean charges of an element differed by 0.01 e in the median, and by about 0.3 e at most, in perchlorates, where our DFT code's match a calculation with all the electrons."}, "notes": ["Sites are numbered by element in the order of the structure's list, and are given only where an element's atoms differ by 0.05 e or more.", "A Bader charge is not an oxidation state: in a salt it's usually smaller, and in an alloy it also counts how the atoms share the space.", "Our own script averages the atoms' charges, and gives any maximum of the density on a bond between two like atoms of a non-metal or metalloid to those atoms.", "Electrons between the atoms, as in an electride, count as an atom's unless the density has a maximum there."], "values": {"mean_charges_e": {"La": 1.5, "Ni": -0.47, "Ga": -0.08}, "charges_of_unlike_sites_e": {"Ni1": -0.36, "Ni2": -0.53}, "mean_basin_volumes_Å3": {"La": 22.0, "Ni": 15.2, "Ga": 16.6}}, "structure": {"cell": {"a": 4.967, "b": 8.379, "c": 8.076}, "sites": [["La", "4e", 0, 0.25, 0.4487], ["Ni", "4e", 0, 0.25, 0.8337], ["Ni", "8g", 0.25, 0.5225, 0.25], ["Ga", "4a", 0, 0, 0]], "relaxed_in": "r²SCAN", "starting_structure": "a calculated one from the Alexandria database"}, "ground_state": {"method": "r²SCAN", "program": "our DFT code", "energy_above_hull_meV_per_atom": 64, "magnetic_order": "none"}, "run_times": {"this_property": ["Our DFT code, r²SCAN single point with Bader charges (10 atoms, 540 k-points): 28 s on 4 vCPUs (AMD EPYC)."]}}